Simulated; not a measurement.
{"material": "Sn(100) on NbSi₂(11−21) (C40 structure)", "family": "metal films on silicides and a germanide", "design": {"metal": "Sn(100)", "substrate": "NbSi2(11-21)"}, "interface": "Sn(100) on NbSi₂(11−21) (C40 structure)", "metal_structure": "β-tin", "model": "A clean film on a clean face, at 0 K. It is strained to a common cell with at least six of its atoms to a layer, and never to a smaller one or a multiple of that, even where the two lattices match, so it usually meets the face at many different sites. The work of adhesion is the work to part them, or twice the metal's surface energy if that is less. The contact angle follows from it by the Young–Dupré equation.", "method": "r²SCAN+rVV10 with PAW at 450 eV, in the DFT code. The learned potential PET-MAD searched for the face's reconstruction and the film's placing, and DFT relaxed the lowest that it found, with the ceramic's lower half held and the film's outer layers rigid. There is no dipole correction. Each material's crystal and surface energy, and an insulator's band edges, were calculated once beforehand, and aren't among this design's timed runs.", "check_against_measurements": {"summary": "No measurement of wetting was found for these crystals, so the values are unchecked. On insulating oxides and halides, the same method's changes were 0.73 J/m² off, against 0.84 for predicting none.", "properties": {}}, "known_limit": "The work to part is the strained film's, while the metal's surface energy is the unstrained one. The contact angle, the cap on the work of adhesion and any interface energy therefore mix the two, and may be biased where the strain changes the film's area by over 5%, as it does in this cell. The size of that bias wasn't calculated.", "warnings": ["To fit the cell, the film is strained by over 7% in one direction, far more than a thick film would hold. The work to part is that strained film's, while the metal's surface energy, which sets the contact angle and caps the work of adhesion, is the unstrained one."], "work_of_adhesion_J_per_m2": 1.19, "work_to_part_J_per_m2": 1.76, "work_to_part_before_sides_relax_J_per_m2": 1.96, "work_to_part_by_PET_MAD_J_per_m2": 1.46, "given_back_as_sides_relax_J_per_m2": {"film": 0.11, "ceramic": 0.1}, "contact_angle_degrees": 0, "metal_surface_energy_J_per_m2": 0.59, "ceramic_surface_energy_mean_of_both_faces_J_per_m2": 2.28, "first_layer_above_highest_ceramic_atom_angstrom": 2.3, "first_layer_to_nearest_ceramic_atom": {"Sn–Si": {"least_angstrom": 2.73, "mean_angstrom": 2.96, "film_atoms": 14, "film_atoms_near_the_least": 8, "near_means_within_angstrom": 0.35}, "Sn–Nb": {"least_angstrom": 2.93, "mean_angstrom": 3.21, "film_atoms": 14, "film_atoms_near_the_least": 10, "near_means_within_angstrom": 0.35}}, "in_the_top_angstrom_of_a_cell_of_the_bare_face": "6 Si and 3 Nb", "area_angstrom2": 116.0, "film_principal_strains": [-0.0304, -0.0768], "angle_as_laid_between_film_shortest_in_plane_bond_and_face_shortest_repeat_degrees": 33.0, "k_mesh": [3, 2, 1], "crystals": ["NbSi₂ is indexed in P6222, with a = 4.783 Å, c = 6.579 Å, as DFT relaxed it. It started from the Crystallography Open Database's entry 1532204, which PET-MAD relaxed first."], "structure_relaxed_by_PET_MAD": {"cell_angstrom": [[8.134, 0.0, 0.0], [-0.305, 14.26, 0.0], [0.0, 0.0, 29.848]], "elements": ["Si", "Si", "Nb", "Nb", "Si", "Si", "Si", "Si", "Si", "Si", "Nb", "Nb", "Si", "Si", "Nb", "Nb", "Si", "Si", "Si", "Si", "Nb", "Nb", "Si", "Si", "Si", "Si", "Si", "Si", "Nb", "Nb", "Si", "Si", "Nb", "Nb", "Si", "Si", "Si", "Si", "Nb", "Nb", "Si", "Si", "Si", "Si", "Si", "Si", "Nb", "Nb", "Si", "Si", "Nb", "Nb", "Si", "Si", "Si", "Si", "Nb", "Nb", "Si", "Si", "Nb", "Nb", "Si", "Si", "Si", "Si", "Si", "Si", "Nb", "Nb", "Si", "Si", "Sn", "Sn", "Sn", "Sn", "Sn", "Sn", "Sn", "Sn", "Sn", "Sn", "Sn", "Sn", "Sn", "Sn", "Sn", "Sn", "Sn", "Sn", "Sn", "Sn", "Sn", "Sn", "Sn", "Sn", "Sn", "Sn", "Sn", "Sn", "Sn", "Sn", "Sn", "Sn", "Sn", "Sn", "Sn", "Sn", "Sn", "Sn", "Sn", "Sn", "Sn", "Sn", "Sn", "Sn", "Sn", "Sn", "Sn", "Sn", "Sn", "Sn", "Sn", "Sn", "Sn", "Sn", "Sn", "Sn"], "positions_angstrom": [[1.046, 4.636, 5.5], [4.961, 11.766, 5.5], [7.816, 7.033, 5.618], [3.596, 14.163, 5.618], [2.636, 2.264, 5.646], [6.551, 9.394, 5.646], [4.183, 4.312, 5.845], [-0.036, 11.442, 5.845], [5.725, 1.698, 5.892], [1.506, 8.829, 5.892], [2.772, 6.521, 5.936], [6.687, 13.651, 5.936], [6.77, 4.823, 6.196], [2.55, 11.953, 6.196], [0.046, 2.428, 6.349], [3.961, 9.558, 6.349], [1.386, 0.116, 6.238], [5.301, 7.246, 6.238], [3.864, 1.526, 7.702], [7.779, 8.656, 7.702], [2.472, 3.879, 7.78], [6.386, 11.01, 7.78], [1.094, 6.215, 7.817], [5.008, 13.345, 7.817], [7.091, 0.904, 8.132], [2.872, 8.034, 8.132], [4.212, 5.809, 8.062], [-0.007, 12.939, 8.062], [5.675, 3.388, 8.029], [1.456, 10.518, 8.029], [1.406, 1.596, 8.445], [5.321, 8.727, 8.445], [6.728, 6.388, 8.499], [2.508, 13.518, 8.499], [-0.0, 4.05, 8.552], [3.915, 11.18, 8.552], [2.45, 5.5, 9.953], [6.365, 12.631, 9.953], [5.285, 0.74, 9.994], [1.066, 7.87, 9.994], [3.95, 3.102, 10.063], [7.866, 10.233, 10.063], [5.684, 4.906, 10.371], [1.465, 12.036, 10.371], [7.027, 2.656, 10.364], [2.807, 9.786, 10.363], [0.323, 0.196, 10.412], [4.238, 7.326, 10.413], [-0.02, 5.593, 10.701], [3.894, 12.724, 10.7], [1.406, 3.242, 10.757], [5.32, 10.372, 10.754], [2.815, 0.891, 10.773], [6.73, 8.02, 10.771], [5.294, 2.368, 12.169], [1.075, 9.499, 12.169], [3.916, 4.703, 12.271], [7.83, 11.833, 12.268], [2.464, 7.091, 12.257], [6.378, 14.222, 12.257], [7.079, 4.18, 12.633], [2.859, 11.311, 12.63], [0.245, 1.825, 12.583], [4.157, 8.959, 12.58], [5.684, 6.579, 12.586], [1.462, 13.711, 12.59], [2.844, 2.357, 12.77], [6.759, 9.488, 12.765], [4.226, 0.129, 12.987], [0.008, 7.26, 12.986], [1.408, 4.956, 12.854], [5.321, 12.086, 12.851], [13.813, 14.855, 15.311], [7.9, 16.847, 15.181], [10.286, 18.843, 15.387], [6.581, 22.959, 15.396], [12.426, 20.904, 15.228], [8.895, 25.057, 15.052], [11.48, 12.728, 15.34], [8.504, 13.772, 15.232], [10.796, 15.821, 15.401], [13.114, 17.92, 15.06], [9.591, 21.981, 15.312], [7.257, 19.858, 15.342], [11.81, 23.971, 15.177], [14.192, 25.968, 15.382], [6.368, 11.831, 18.447], [8.622, 13.893, 18.385], [10.934, 15.92, 18.428], [7.327, 19.986, 18.362], [13.197, 17.964, 18.326], [9.589, 22.022, 18.306], [11.891, 24.067, 18.383], [13.702, 14.767, 18.3], [7.847, 16.816, 18.39], [10.133, 18.839, 18.45], [6.568, 22.922, 18.417], [12.396, 20.901, 18.39], [8.869, 24.976, 18.342], [11.43, 12.75, 18.361], [14.054, 15.089, 21.414], [8.201, 17.126, 21.414], [10.481, 19.164, 21.414], [6.908, 23.238, 21.414], [12.762, 21.201, 21.414], [9.189, 25.275, 21.414], [11.774, 13.052, 21.414], [8.277, 13.561, 21.414], [10.558, 15.598, 21.414], [12.838, 17.636, 21.414], [9.265, 21.71, 21.414], [6.984, 19.673, 21.414], [11.546, 23.747, 21.414], [13.826, 25.784, 21.414], [6.566, 12.033, 24.348], [8.847, 14.07, 24.348], [11.128, 16.108, 24.348], [7.554, 20.182, 24.348], [13.408, 18.145, 24.348], [9.835, 22.219, 24.348], [12.116, 24.256, 24.348], [13.484, 14.58, 24.348], [7.631, 16.617, 24.348], [9.911, 18.654, 24.348], [6.338, 22.728, 24.348], [12.192, 20.691, 24.348], [8.619, 24.766, 24.348], [11.204, 12.542, 24.348]]}, "structure_relaxed_by_DFT": {"cell_angstrom": [[8.134, 0.0, 0.0], [-0.305, 14.26, 0.0], [0.0, 0.0, 29.848]], "elements": ["Si", "Si", "Nb", "Nb", "Si", "Si", "Si", "Si", "Si", "Si", "Nb", "Nb", "Si", "Si", "Nb", "Nb", "Si", "Si", "Si", "Si", "Nb", "Nb", "Si", "Si", "Si", "Si", "Si", "Si", "Nb", "Nb", "Si", "Si", "Nb", "Nb", "Si", "Si", "Si", "Si", "Nb", "Nb", "Si", "Si", "Si", "Si", "Si", "Si", "Nb", "Nb", "Si", "Si", "Nb", "Nb", "Si", "Si", "Si", "Si", "Nb", "Nb", "Si", "Si", "Nb", "Nb", "Si", "Si", "Si", "Si", "Si", "Si", "Nb", "Nb", "Si", "Si", "Sn", "Sn", "Sn", "Sn", "Sn", "Sn", "Sn", "Sn", "Sn", "Sn", "Sn", "Sn", "Sn", "Sn", "Sn", "Sn", "Sn", "Sn", "Sn", "Sn", "Sn", "Sn", "Sn", "Sn", "Sn", "Sn", "Sn", "Sn", "Sn", "Sn", "Sn", "Sn", "Sn", "Sn", "Sn", "Sn", "Sn", "Sn", "Sn", "Sn", "Sn", "Sn", "Sn", "Sn", "Sn", "Sn", "Sn", "Sn", "Sn", "Sn", "Sn", "Sn", "Sn", "Sn", "Sn", "Sn"], "positions_angstrom": [[1.046, 4.636, 5.5], [4.961, 11.766, 5.5], [7.816, 7.033, 5.618], [3.596, 14.163, 5.618], [2.636, 2.264, 5.646], [6.551, 9.394, 5.646], [4.183, 4.312, 5.845], [-0.036, 11.442, 5.845], [5.725, 1.698, 5.892], [1.506, 8.829, 5.892], [2.772, 6.521, 5.936], [6.687, 13.651, 5.936], [6.77, 4.823, 6.196], [2.55, 11.953, 6.196], [0.046, 2.428, 6.349], [3.961, 9.558, 6.349], [1.386, 0.116, 6.238], [5.301, 7.246, 6.238], [3.864, 1.526, 7.702], [7.779, 8.656, 7.702], [2.472, 3.879, 7.78], [6.386, 11.01, 7.78], [1.094, 6.215, 7.817], [5.008, 13.345, 7.817], [7.091, 0.904, 8.132], [2.872, 8.034, 8.132], [4.212, 5.809, 8.062], [-0.007, 12.939, 8.062], [5.675, 3.388, 8.029], [1.456, 10.518, 8.029], [1.406, 1.596, 8.445], [5.321, 8.727, 8.445], [6.728, 6.388, 8.499], [2.508, 13.518, 8.499], [0.0, 4.05, 8.552], [3.915, 11.18, 8.552], [2.452, 5.5, 9.965], [6.366, 12.63, 9.967], [5.288, 0.732, 9.992], [1.068, 7.863, 9.992], [3.935, 3.102, 10.038], [7.848, 10.232, 10.039], [5.696, 4.905, 10.383], [1.476, 12.035, 10.385], [7.031, 2.638, 10.397], [2.811, 9.768, 10.396], [0.323, 0.2, 10.422], [4.238, 7.33, 10.42], [-0.015, 5.593, 10.699], [3.898, 12.724, 10.698], [1.403, 3.25, 10.745], [5.316, 10.379, 10.745], [2.814, 0.885, 10.776], [6.728, 8.012, 10.775], [5.254, 2.381, 12.162], [1.034, 9.512, 12.163], [3.886, 4.702, 12.213], [7.797, 11.833, 12.219], [2.436, 7.077, 12.249], [6.35, 14.207, 12.251], [7.086, 4.191, 12.632], [2.866, 11.321, 12.628], [0.281, 1.81, 12.603], [4.198, 8.938, 12.604], [5.626, 6.601, 12.641], [1.408, 13.728, 12.638], [2.826, 2.349, 12.779], [6.737, 9.475, 12.779], [4.214, 0.132, 12.982], [-0.004, 7.26, 12.98], [1.394, 4.938, 12.878], [5.305, 12.068, 12.875], [13.799, 14.919, 15.288], [7.889, 16.943, 15.226], [10.262, 18.943, 15.396], [6.593, 23.042, 15.42], [12.417, 21.021, 15.262], [8.854, 25.14, 14.999], [11.436, 12.8, 15.36], [8.478, 13.874, 15.257], [10.784, 15.893, 15.416], [13.068, 18.001, 14.999], [9.579, 22.032, 15.286], [7.201, 19.927, 15.36], [11.789, 24.06, 15.223], [14.156, 26.057, 15.395], [6.374, 11.846, 18.417], [8.61, 13.915, 18.328], [10.923, 15.94, 18.404], [7.339, 20.001, 18.342], [13.211, 17.973, 18.194], [9.6, 22.05, 18.276], [11.904, 24.073, 18.316], [13.695, 14.793, 18.266], [7.853, 16.822, 18.32], [10.142, 18.845, 18.417], [6.572, 22.943, 18.405], [12.401, 20.925, 18.328], [8.884, 24.985, 18.204], [11.421, 12.764, 18.347], [14.06, 15.091, 21.366], [8.206, 17.128, 21.366], [10.487, 19.165, 21.366], [6.914, 23.24, 21.366], [12.767, 21.202, 21.366], [9.194, 25.277, 21.366], [11.779, 13.054, 21.366], [8.282, 13.563, 21.366], [10.563, 15.6, 21.366], [12.843, 17.638, 21.366], [9.27, 21.712, 21.366], [6.99, 19.675, 21.366], [11.551, 23.749, 21.366], [13.831, 25.786, 21.366], [6.572, 12.035, 24.299], [8.852, 14.072, 24.299], [11.133, 16.11, 24.299], [7.56, 20.184, 24.299], [13.414, 18.147, 24.299], [9.84, 22.221, 24.299], [12.121, 24.258, 24.299], [13.49, 14.582, 24.299], [7.636, 16.619, 24.299], [9.917, 18.656, 24.299], [6.344, 22.73, 24.299], [12.197, 20.693, 24.299], [8.624, 24.768, 24.299], [11.209, 12.544, 24.299]]}, "work_of_adhesion_is_capped": "The calculated work to part is larger than the metal's own work of cohesion, so the work of adhesion is the latter. The work to part is the interface's, and a margin of under about 0.1 J/m² doesn't settle which would break first.", "run_times": ["search of a film's placings with PET-MAD (128 atoms): 101 s on 16 vCPUs (AMD EPYC).", "r²SCAN+rVV10 relaxation of a slab, 5 runs (56 to 128 atoms): 68 to 599 s each on 16 vCPUs (AMD EPYC, Intel Xeon)."]}